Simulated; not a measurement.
{"formula": "Sc6Rh2Au", "space_group": "Immm", "property": "Bader charges", "method": {"name": "r²SCAN, with Bader's analysis of the density", "program": "our DFT code", "known_error": "In our tests on over 100 crystals, our DFT code's and VASP's mean charges of an element differed by 0.01 e in the median, and by about 0.3 e at most, in perchlorates, where our DFT code's match a calculation with all the electrons."}, "notes": ["Sites are numbered by element in the order of the structure's list, and are given only where an element's atoms differ by 0.05 e or more.", "A Bader charge is not an oxidation state: in a salt it's usually smaller, and in an alloy it also counts how the atoms share the space.", "Our own script averages the atoms' charges, and gives any maximum of the density on a bond between two like atoms of a non-metal or metalloid to those atoms.", "Electrons between the atoms, as in an electride, count as an atom's unless the density has a maximum there.", "The values leave out spin–orbit coupling."], "values": {"mean_charges_e": {"Sc": 1.26, "Rh": -2.35, "Au": -2.82}, "charges_of_unlike_sites_e": {"Sc1": 1.29, "Sc2": 1.1, "Sc3": 1.38, "Rh1": -2.21, "Rh2": -2.5, "Au1": -2.43, "Au2": -3.21}, "mean_basin_volumes_Å3": {"Sc": 14.4, "Rh": 29.3, "Au": 38.2}}, "structure": {"cell": {"a": 8.727, "b": 8.784, "c": 9.547}, "sites": [["Sc", "8l", 0, 0.2014, 0.1686], ["Sc", "8m", 0.3041, 0, 0.2434], ["Sc", "8n", 0.3185, 0.2813, 0], ["Rh", "4e", 0.1648, 0, 0], ["Rh", "4i", 0, 0, 0.3628], ["Au", "2b", 0, 0.5, 0.5], ["Au", "2d", 0.5, 0, 0.5]], "relaxed_in": "r²SCAN", "starting_structure": "a calculated one from the Alexandria database"}, "ground_state": {"method": "r²SCAN", "program": "our DFT code", "energy_above_hull_meV_per_atom": 51, "magnetic_order": "none"}, "run_times": {"this_property": ["Our DFT code, r²SCAN single point with Bader charges (18 atoms, 256 k-points): 13 s on 16 vCPUs (AMD EPYC)."]}}